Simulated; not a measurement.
{"formula": "Zr2TiNi4Sb4", "space_group": "Pm", "property": "relaxed structure and formation energy", "method": {"name": "r²SCAN", "program": "dft", "known_error": "On compounds other than oxides and halides in our tests, it missed measured formation enthalpies by 0.06 eV per atom and volumes by 1.6% on average. Its competing phases and elements may have used any of our builds. Put on one zero, their energies agreed within 0.13 meV per atom in nine of ten, but about one magnetic run in fifty ended in another state."}, "notes": ["A learned potential took the relaxation's first steps, and DFT finished it. No distortion of lower symmetry was looked for, except any that an order of spins or orbitals brings, so the crystal may be unstable against one.", "The values with spin–orbit coupling rest on a further run, with no atom moved and the spins started along c. All the others leave it out.", "The hull is built from a list of measured and predicted phases of these elements, in the same method. Most of those were relaxed by a learned potential and then loosely by DFT, which in a few left the potential's cell as it was.", "In our tests the cohesive energies of 22 transition metals missed by 0.4 eV per atom on average, and a compound carries its elements' errors in proportion.", "The states at the Fermi level are averaged over about 0.1 eV.", "A label such as Zr1 counts that element's sites, in the structure's order.", "Our list of phases has no other structure of this formula, so none was compared."], "caution": "Some of these results are doubtful; see the notes after them.", "structure": {"cell": {"a": 6.664, "b": 4.106, "c": 7.356, "beta": 93.27}, "sites": [["Zr", "1a", 0, 0, 0], ["Zr", "1b", 0.0369, 0.5, 0.4019], ["Ti", "1a", 0.5342, 0, 0.9289], ["Ni", "1a", 0.3214, 0, 0.2805], ["Ni", "1a", 0.9055, 0, 0.6363], ["Ni", "1b", 0.134, 0.5, 0.7683], ["Ni", "1b", 0.7313, 0.5, 0.1179], ["Sb", "1a", 0.291, 0, 0.6153], ["Sb", "1a", 0.7115, 0, 0.3183], ["Sb", "1b", 0.3136, 0.5, 0.0903], ["Sb", "1b", 0.7492, 0.5, 0.7687]], "relaxed_in": "r²SCAN", "before_relaxation": {"source": "a calculated one from the Open Quantum Materials Database", "space_group": "Pm", "cell": {"a": 6.652, "b": 4.118, "c": 7.436, "beta": 92.92}, "sites": [["Zr", "1a", 0, 0, 0], ["Zr", "1b", 0.0381, 0.5, 0.4044], ["Ti", "1a", 0.5302, 0, 0.9333], ["Ni", "1a", 0.324, 0, 0.2859], ["Ni", "1a", 0.9046, 0, 0.6369], ["Ni", "1b", 0.1347, 0.5, 0.7715], ["Ni", "1b", 0.7263, 0.5, 0.1172], ["Sb", "1a", 0.2968, 0, 0.6189], ["Sb", "1a", 0.7139, 0, 0.3191], ["Sb", "1b", 0.3111, 0.5, 0.0937], ["Sb", "1b", 0.7422, 0.5, 0.7681]]}}, "values": {"formation_energy_eV_per_atom": -0.563, "energy_above_hull_meV_per_atom": 134, "cohesive_energy_eV_per_atom": 4.64, "band_gap_eV": 0.0, "states_at_fermi_level_per_eV_per_atom": 0.4, "unenhanced_sommerfeld_coefficient_mJ_per_K2_per_mol_of_atoms": 0.93, "density_g_per_cm3": 7.87, "volume_Å3_per_atom": 18.27, "magnetic_order": "antiferromagnetic", "kind_of_order_is_decided_in_this_method": false, "net_moment_μB_per_formula_unit": 0.0, "formation_energy_with_spin_orbit_eV_per_atom": -0.561, "band_gap_with_spin_orbit_eV": 0.0, "states_at_fermi_level_with_spin_orbit_per_eV_per_atom": 0.4, "dimensions_of_bonding": 3, "is_polar": true, "nearest_neighbours_Å": {"Ni–Sb": 2.48, "Zr–Ni": 2.71, "Ti–Sb": 2.74}, "neighbours": {"Zr1": "6 Ni (1 at 2.71, 2 at 2.84 and 3 at 2.89 Å), 5 Sb (2 at 2.98, 2 at 3.10 and 1 at 3.11 Å), 2 Ti at 3.12 and 3.63 Å and 2 Zr at 3.60 Å [1 more Sb at 3.52 Å]", "Zr2": "6 Ni at 2.74 to 2.97 Å, 6 Sb (3 at 3.02, 2 at 3.04 and 1 at 3.40 Å) and 2 Zr at 3.60 Å", "Ti": "6 Sb at 2.74 to 3.04 Å, 4 Ni (2 at 2.77, 1 at 3.02 and 1 at 3.37 Å) and 2 Zr at 3.12 and 3.63 Å [2 more Ni at 3.52 Å]", "Ni1": "4 Sb (3 at 2.48 and 1 at 2.60 Å), 3 Zr (1 at 2.89 and 2 at 2.97 Å) and 1 Ti at 3.02 Å", "Ni2": "4 Sb (2 at 2.52, 1 at 2.58 and 1 at 2.61 Å), 2 Ni at 2.70 Å and 3 Zr (1 at 2.71 and 2 at 2.85 Å)", "Ni3": "4 Sb (1 at 2.56 and 3 at 2.59 Å), 2 Ni at 2.70 Å and 3 Zr (1 at 2.74 and 2 at 2.84 Å)", "Ni4": "4 Sb (2 at 2.54, 1 at 2.58 and 1 at 2.78 Å), 2 Ti at 2.77 Å and 3 Zr (1 at 2.83 and 2 at 2.89 Å)", "Sb1": "4 Ni (1 at 2.48, 1 at 2.58 and 2 at 2.59 Å), 1 Ti at 2.74 Å and 2 Zr at 3.04 Å", "Sb2": "4 Ni (2 at 2.54, 1 at 2.60 and 1 at 2.61 Å), 3 Zr (2 at 3.02 and 1 at 3.11 Å) and 1 Ti at 3.04 Å", "Sb3": "4 Ni (2 at 2.48, 1 at 2.59 and 1 at 2.78 Å), 2 Ti at 2.83 Å and 3 Zr (2 at 2.98 and 1 at 3.02 Å)", "Sb4": "4 Ni (2 at 2.52, 1 at 2.56 and 1 at 2.58 Å), 2 Ti at 2.80 Å and 3 Zr (2 at 3.10 and 1 at 3.40 Å)"}, "shortest_distances_of_other_pairs_Å": {"Sb–Sb": 3.65}, "lowest_mixture_of_other_formulas": [{"formula": "Zr3Ni4Sb4", "space_group": "I-42m", "share_of_atoms": 0.667, "formation_energy_eV_per_atom": -0.731, "structure_is_from": "OQMD"}, {"formula": "Ti3Ni4Sb4", "space_group": "I-42m", "share_of_atoms": 0.333, "formation_energy_eV_per_atom": -0.629, "structure_is_from": "OQMD"}], "energy_above_that_mixture_meV_per_atom": 134}, "notes_on_the_results": {"notes": ["The formation energy is relative to ω-Zr (lower in r²SCAN than its usual form), ω-Ti (lower in r²SCAN than its usual form), ferromagnetic fcc Ni and rhombohedral Sb.", "The magnetic order is undecided, since the lowest states are too close to rank with confidence. DFT often gives a metal weak moments that the real one lacks, so this one's may not be real."]}, "run_times": {"relaxation_and_ground_state": ["The learned potential PET-OMat, first guess at the structure, which DFT may not use (11 atoms): 9 s on 4 vCPUs (AMD EPYC).", "r²SCAN single point, 2 runs (11 atoms): 24 s (168 k-points, light settings) and 27 s (48 k-points, spin-polarised) on 4 vCPUs (AMD EPYC).", "r²SCAN single point, 19 runs (spin-polarised): from 16 s (11 atoms, 196 k-points, light settings) to 91 s (44 atoms, 49 k-points, light settings) on 16 vCPUs, summing to 10 min.", "r²SCAN relaxation (11 atoms, 192 k-points, spin-polarised, 6 steps): 63 s on 16 vCPUs (AMD EPYC).", "r²SCAN single point with band energies (22 atoms, 224 k-points, bands at 180 k-points, spin-polarised): 2.7 min on 16 vCPUs (AMD EPYC).", "r²SCAN single point with density of states (22 atoms, 70 k-points, 560-point k-mesh for the density of states, spin-polarised): 92 s on 16 vCPUs (AMD EPYC).", "r²SCAN+SOC single point with density of states (22 atoms, 70 k-points, 560-point k-mesh for the density of states): 3.6 min on 16 vCPUs (AMD EPYC).", "Together these used 5.2 vCPU-hours."]}}